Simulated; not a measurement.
{"series": "XPS lines: Impurities in place of O at interface 1, in a stack of amorphous SiO₂ between TiN(001) electrodes with 1.7 more O per nm², by the element", "what_changes": "the element. The atom with the hole differs too, as each member says", "about": "These values are gathered from the members' own records, and the series may have further members that aren't given here. A pair of members is compared in the methods that have both. The methods disagree on it if two put it in opposite orders, each by more than any stated margin, and it's otherwise too close to tell if one is within that margin. Signs are counted likewise. A percentage is null where the mean size is within the margin. Agreement between methods doesn't show that they're right.", "quantities": [{"quantity": "the change that the defect makes in an atom's O 1s binding energy, in eV", "methods_and_checks": ["XPS binding energies by ΔSCF in VASP 6.6.1, with plane waves to 420 eV and PAW potentials, in the meta-GGA r²SCAN, the meta-GGA LAK and the GGA PBEsol, each self-consistent. A binding energy is the total energy with one core electron taken from one atom, less the ground state's, with the atoms held. The valence electrons relax about the hole. The hole is spherical and has no spin, and the other core electrons are frozen, so there are no multiplets, spin–orbit splittings, satellites or widths. The structures were relaxed beforehand in our DFT code's r²SCAN. The runs have the one k-point (¼, ¼, 0), 0.2 eV of Gaussian smearing and no spin. The electron goes to the Fermi level, so the cell stays neutral. The hole's periodic images are removed by this study's own model of a Gaussian charge between grounded plates, with the oxide's calculated optical permittivity. The metal's electrons screen the hole, partly on its own atom, whose gain is counted in the bands within about 1 eV of the Fermi level. Holes are made only in the metal and within about 5.5 Å of it, since in so small a cell a further one and its images can pull the oxide's conduction band down to the Fermi level. The defect has the lowest form that a search found near its site, from starts that were built by rule or proposed by learned potentials. It's named as it was built, and its bonds show what it became. Only a few of the added and near atoms have a hole. Most near ones were picked for a bond to an added atom or for the largest change of their potential in our DFT code, so they aren't typical. The Fermi level sets its charge. Its own images are removed by that model too, with the static permittivity and a charge that is fitted to the far atoms' levels. Each binding energy is calculated as a difference from the same line in a gas, and put on an absolute scale by the measured O 1s at 539.9 eV in H₂O (as given in Huang, J. Chem. Theory Comput., 20, 7990, 2024). A shift uses no measured value. Against measurements, this study's HSE06 values (r²SCAN's at metals) were off on average by 0.32 eV (28.4%) in 55 shifts of atoms at interfaces or defects (with the right sign in 50 of the 51 of 0.3 eV or more), 0.33 eV (12.1%) in 16 shifts between layers (with the right sign in 16 of the 16 of 0.3 eV or more) and 0.42 eV (42% of a typical shift of 1 eV) in 38 lines counted from another element's or from a metal's Fermi level. Our marks are 25% with nine right signs in ten for each of the first two groups, and 0.5 eV for the third. By those, the first misses. Without GeO₂'s values, whose miss led us to change Ge's PAW file, the first group was 0.29 eV (26.6%) off, and the first misses. 49 more measured values have no calculated one. A measured peak's assignment to a bonding is itself often inferred, and some were measured on another shell, as Ga's and Ge's 3d. Of the shifts in the first two groups, O's 12 were 0.50 eV (32.1%) off. As a test of the frozen core, HSE06's shifts between gas molecules were set against all-electron ΔSCF in PySCF: O 1s was, on average over 15 shifts, 0.02 eV (1%) off. Each value is one atom's, in one small model, and atoms of one bonding differ by a few tenths of an eV in a glass. The core is frozen but for the hole."], "members": [{"member": "C in place of O (built at O241), 2.7 Å into the amorphous SiO₂ from the electrode's outer plane at interface 1: O142, 3.0 Å from the defect's centre, with bonds to one Si and one Ti", "note": "With the defect, O142 lies 2.2 Å from its own site in the clean stack.", "r²SCAN": -2.29, "LAK": -2.35, "PBEsol": -2.13}, {"member": "F in place of O (built at O241), 2.0 Å into the amorphous SiO₂ from the electrode's outer plane at interface 1: O236, 3.3 Å from the defect's centre, with bonds to two Si and one Ti", "r²SCAN": -0.81, "LAK": -0.84, "PBEsol": -0.75}, {"member": "H in place of O (built at O241), 2.0 Å into the amorphous SiO₂ from the electrode's outer plane at interface 1: O236, 3.0 Å from the defect's centre, with bonds to two Si and one Ti", "r²SCAN": -0.79, "LAK": -0.81, "PBEsol": -0.74}, {"member": "N in place of O (built at O241), 1.9 Å into the amorphous SiO₂ from the electrode's outer plane at interface 1: O249, 2.8 Å from the defect's centre, with bonds to two Si", "r²SCAN": -0.51, "LAK": -0.53, "PBEsol": -0.47}], "agreement": {"margin": 0.1, "all methods": {"on_each_member's_sign": {"agree": 4, "disagree": 0}, "on_each_pair's_order": {"agree": 5, "disagree": 0, "too_close_to_tell": 1}}, "LAK against r²SCAN": {"on_each_member's_sign": {"agree": 4, "disagree": 0}, "on_each_pair's_order": {"agree": 5, "disagree": 0, "too_close_to_tell": 1}, "mean_difference": -0.0325, "mean_absolute_difference_as_percent_of_the_mean_size": 3.0, "mean_absolute_difference_in_changes_between_members_as_percent_of_their_mean_size": 2.4}, "PBEsol against r²SCAN": {"on_each_member's_sign": {"agree": 4, "disagree": 0}, "on_each_pair's_order": {"agree": 5, "disagree": 0, "too_close_to_tell": 1}, "mean_difference": 0.0775, "mean_absolute_difference_as_percent_of_the_mean_size": 7.0, "mean_absolute_difference_in_changes_between_members_as_percent_of_their_mean_size": 6.9}}}, {"quantity": "the change that the defect makes in an atom's Si 2p binding energy, in eV", "methods_and_checks": ["XPS binding energies by ΔSCF in VASP 6.6.1, with plane waves to 420 eV and PAW potentials, in the meta-GGA r²SCAN, the meta-GGA LAK and the GGA PBEsol, each self-consistent. A binding energy is the total energy with one core electron taken from one atom, less the ground state's, with the atoms held. The valence electrons relax about the hole. The hole is spherical and has no spin, and the other core electrons are frozen, so there are no multiplets, spin–orbit splittings, satellites or widths. The structures were relaxed beforehand in our DFT code's r²SCAN. The runs have the one k-point (¼, ¼, 0), 0.2 eV of Gaussian smearing and no spin. The electron goes to the Fermi level, so the cell stays neutral. The hole's periodic images are removed by this study's own model of a Gaussian charge between grounded plates, with the oxide's calculated optical permittivity. The metal's electrons screen the hole, partly on its own atom, whose gain is counted in the bands within about 1 eV of the Fermi level. Holes are made only in the metal and within about 5.5 Å of it, since in so small a cell a further one and its images can pull the oxide's conduction band down to the Fermi level. The defect has the lowest form that a search found near its site, from starts that were built by rule or proposed by learned potentials. It's named as it was built, and its bonds show what it became. Only a few of the added and near atoms have a hole. Most near ones were picked for a bond to an added atom or for the largest change of their potential in our DFT code, so they aren't typical. The Fermi level sets its charge. Its own images are removed by that model too, with the static permittivity and a charge that is fitted to the far atoms' levels. Each binding energy is calculated as a difference from the same line in a gas, and put on an absolute scale by the measured Si 2p at 107.3 eV in SiH₄ (as given in Ozaki, arXiv:1607.05544, 2016). A shift uses no measured value. Against measurements, this study's HSE06 values (r²SCAN's at metals) were off on average by 0.32 eV (28.4%) in 55 shifts of atoms at interfaces or defects (with the right sign in 50 of the 51 of 0.3 eV or more), 0.33 eV (12.1%) in 16 shifts between layers (with the right sign in 16 of the 16 of 0.3 eV or more) and 0.42 eV (42% of a typical shift of 1 eV) in 38 lines counted from another element's or from a metal's Fermi level. Our marks are 25% with nine right signs in ten for each of the first two groups, and 0.5 eV for the third. By those, the first misses. Without GeO₂'s values, whose miss led us to change Ge's PAW file, the first group was 0.29 eV (26.6%) off, and the first misses. 49 more measured values have no calculated one. A measured peak's assignment to a bonding is itself often inferred, and some were measured on another shell, as Ga's and Ge's 3d. Of the shifts in the first two groups, Si's 36 were 0.20 eV (10.8%) off. As a test of the frozen core, HSE06's shifts between gas molecules were set against all-electron ΔSCF in PySCF: Si 2p was, on average over 5 shifts, 0.26 eV (12%) too large. Each value is one atom's, in one small model, and atoms of one bonding differ by a few tenths of an eV in a glass. The core is frozen but for the hole."], "members": [{"member": "C in place of O (built at O241), 2.7 Å into the amorphous SiO₂ from the electrode's outer plane at interface 1: Si259, bonded to the added C, with bonds to two O, one C and one N", "note": "With the defect, O142 lies 2.2 Å from its own site in the clean stack.", "r²SCAN": -1.41, "LAK": -1.45, "PBEsol": -1.28}, {"member": "F in place of O (built at O241), 2.0 Å into the amorphous SiO₂ from the electrode's outer plane at interface 1: Si259, 3.4 Å from the defect's centre, with bonds to two O, one N and one Ti", "r²SCAN": -1.7, "LAK": -1.76, "PBEsol": -1.48}, {"member": "H in place of O (built at O241), 2.0 Å into the amorphous SiO₂ from the electrode's outer plane at interface 1: Si185, bonded to the added H, with bonds to three O and one H", "r²SCAN": -0.59, "LAK": -0.6, "PBEsol": -0.56}, {"member": "H in place of O (built at O241), 2.0 Å into the amorphous SiO₂ from the electrode's outer plane at interface 1: Si259, 2.9 Å from the defect's centre, with bonds to two O, one N and one Ti", "r²SCAN": -1.61, "LAK": -1.66, "PBEsol": -1.39}, {"member": "N in place of O (built at O241), 1.9 Å into the amorphous SiO₂ from the electrode's outer plane at interface 1: Si259, bonded to the added N, with bonds to two N and two O", "r²SCAN": -1.01, "LAK": -1.05, "PBEsol": -0.95}], "agreement": {"margin": 0.1, "all methods": {"on_each_member's_sign": {"agree": 5, "disagree": 0}, "on_each_pair's_order": {"agree": 9, "disagree": 0, "too_close_to_tell": 1}}, "LAK against r²SCAN": {"on_each_member's_sign": {"agree": 5, "disagree": 0}, "on_each_pair's_order": {"agree": 9, "disagree": 0, "too_close_to_tell": 1}, "mean_difference": -0.04, "mean_absolute_difference_as_percent_of_the_mean_size": 3.2, "mean_absolute_difference_in_changes_between_members_as_percent_of_their_mean_size": 3.9}, "PBEsol against r²SCAN": {"on_each_member's_sign": {"agree": 5, "disagree": 0}, "on_each_pair's_order": {"agree": 9, "disagree": 0, "too_close_to_tell": 1}, "mean_difference": 0.132, "mean_absolute_difference_as_percent_of_the_mean_size": 10.4, "mean_absolute_difference_in_changes_between_members_as_percent_of_their_mean_size": 19.1}}}, {"quantity": "the change that the defect makes in an atom's Ti 2p binding energy, in eV", "methods_and_checks": ["XPS binding energies by ΔSCF in VASP 6.6.1, with plane waves to 420 eV and PAW potentials, in the meta-GGA r²SCAN, the meta-GGA LAK and the GGA PBEsol, each self-consistent. A binding energy is the total energy with one core electron taken from one atom, less the ground state's, with the atoms held. The valence electrons relax about the hole. The hole is spherical and has no spin, and the other core electrons are frozen, so there are no multiplets, spin–orbit splittings, satellites or widths. The structures were relaxed beforehand in our DFT code's r²SCAN. The runs have the one k-point (¼, ¼, 0), 0.2 eV of Gaussian smearing and no spin. The electron goes to the Fermi level, so the cell stays neutral. The hole's periodic images are removed by this study's own model of a Gaussian charge between grounded plates, with the oxide's calculated optical permittivity. The metal's electrons screen the hole, partly on its own atom, whose gain is counted in the bands within about 1 eV of the Fermi level. Holes are made only in the metal and within about 5.5 Å of it, since in so small a cell a further one and its images can pull the oxide's conduction band down to the Fermi level. The defect has the lowest form that a search found near its site, from starts that were built by rule or proposed by learned potentials. It's named as it was built, and its bonds show what it became. Only a few of the added and near atoms have a hole. Most near ones were picked for a bond to an added atom or for the largest change of their potential in our DFT code, so they aren't typical. The Fermi level sets its charge. Its own images are removed by that model too, with the static permittivity and a charge that is fitted to the far atoms' levels. Each binding energy is calculated as a difference from the same line in a gas, and put on an absolute scale by the measured Ti 2p₃/₂ at 465.4 eV in TiCl₄ (as given in Kahk, Faraday Discuss., 236, 364, 2022). A shift uses no measured value. Against measurements, this study's HSE06 values (r²SCAN's at metals) were off on average by 0.32 eV (28.4%) in 55 shifts of atoms at interfaces or defects (with the right sign in 50 of the 51 of 0.3 eV or more), 0.33 eV (12.1%) in 16 shifts between layers (with the right sign in 16 of the 16 of 0.3 eV or more) and 0.42 eV (42% of a typical shift of 1 eV) in 38 lines counted from another element's or from a metal's Fermi level. Our marks are 25% with nine right signs in ten for each of the first two groups, and 0.5 eV for the third. By those, the first misses. Without GeO₂'s values, whose miss led us to change Ge's PAW file, the first group was 0.29 eV (26.6%) off, and the first misses. 49 more measured values have no calculated one. A measured peak's assignment to a bonding is itself often inferred, and some were measured on another shell, as Ga's and Ge's 3d. As a test of the frozen core, HSE06's shifts between gas molecules were set against all-electron ΔSCF in PySCF: Ti 2p was, in one shift, 0.29 eV (7%) too large. Each value is one atom's, in one small model, and atoms of one bonding differ by a few tenths of an eV in a glass. The core is frozen but for the hole."], "members": [{"member": "C in place of O (built at O241), 2.7 Å into the amorphous SiO₂ from the electrode's outer plane at interface 1: Ti116, 3.0 Å from the defect's centre, with bonds to five N", "note": "With the defect, O142 lies 2.2 Å from its own site in the clean stack.", "r²SCAN": 0.08, "LAK": 0.08, "PBEsol": 0.06}, {"member": "F in place of O (built at O241), 2.0 Å into the amorphous SiO₂ from the electrode's outer plane at interface 1: Ti116, bonded to the added F, with bonds to five N and one F", "r²SCAN": 0.22, "LAK": 0.23, "PBEsol": 0.21}, {"member": "H in place of O (built at O241), 2.0 Å into the amorphous SiO₂ from the electrode's outer plane at interface 1: Ti116, bonded to the added H, with bonds to five N and one H", "r²SCAN": 0.07, "LAK": 0.07, "PBEsol": 0.06}, {"member": "N in place of O (built at O241), 1.9 Å into the amorphous SiO₂ from the electrode's outer plane at interface 1: Ti116, bonded to the added N, with bonds to six N", "r²SCAN": 0.19, "LAK": 0.21, "PBEsol": 0.13}], "agreement": {"margin": 0.1, "all methods": {"on_each_member's_sign": {"agree": 2, "disagree": 0, "too_close_to_tell": 2}, "on_each_pair's_order": {"agree": 2, "disagree": 0, "too_close_to_tell": 4}}, "LAK against r²SCAN": {"on_each_member's_sign": {"agree": 2, "disagree": 0, "too_close_to_tell": 2}, "on_each_pair's_order": {"agree": 4, "disagree": 0, "too_close_to_tell": 2}, "mean_difference": 0.0075, "mean_absolute_difference_as_percent_of_the_mean_size": 5.4, "mean_absolute_difference_in_changes_between_members_as_percent_of_their_mean_size": null}, "PBEsol against r²SCAN": {"on_each_member's_sign": {"agree": 2, "disagree": 0, "too_close_to_tell": 2}, "on_each_pair's_order": {"agree": 2, "disagree": 0, "too_close_to_tell": 4}, "mean_difference": -0.025, "mean_absolute_difference_as_percent_of_the_mean_size": 17.9, "mean_absolute_difference_in_changes_between_members_as_percent_of_their_mean_size": null}}}]}